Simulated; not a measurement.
{"formula": "YPd9Al2", "space_group": "P4/mmm", "property": "optical response and colour of a metal", "method": {"name": "r²SCAN", "program": "dft", "known_error": "In our tests on 21 metals, its reflectance near 633 nm missed the measured one by 4 percentage points in the median, but by 19 to 28 in copper, TiN and AuAl₂, and in an earlier test by 38 in VN."}, "notes": ["The spectrum is that of independent particles, without local fields or spin–orbit coupling. The free electrons' damping isn't calculated, but taken as 0.1 eV. The transitions between bands are smeared by 0.1 eV, and their lifetimes, which would smooth peaks and dips, are left out.", "A reflectance is a flat surface's at normal incidence, and the colour is that of its mirror reflection in daylight. They and ε are means over polarisations. The film is free-standing and has that mean ε, and the sunlight is AM1.5G. The sphere is far smaller than the wavelength, and a value for a range is a mean over photon energy.", "The lowest plasmon is taken as the first energy at which ε₁ rises through zero with an ε₂ under 2, or under 5 if that zero is sharp."], "values": {"unscreened_plasma_energy_of_free_electrons_eV": 3.85, "least_unscreened_plasma_energy_over_polarisations_eV": 3.15, "polarisation_of_plasmon_and_onset": "across c", "lowest_plasmon_eV": null, "interband_onset_eV": null, "reflectance_percent": {"450 nm": 59, "550 nm": 57, "633 nm": 56, "650 nm": 56}, "permittivity_at_633_nm": {"ε1": 0.15, "ε2": 23}, "interband_ε2": {"0.5 eV": 59, "0.75 eV": 44, "1 eV": 36, "1.25 eV": 24, "1.5 eV": 24, "2 eV": 23, "3 eV": 13, "5 eV": 7.1}, "colour_CIELAB": {"L*": 80, "a*": -1, "b*": -2, "C*": 3}, "sunlight_absorbed_by_an_opaque_piece_percent": 41, "daylight_through_a_10_nm_film_percent": 19, "width_of_hyperbolic_range_eV": 0.0, "absorption_of_a_small_sphere_in_water_um2_per_um3": {"400 to 700 nm": 14, "700 to 1350 nm": 5.1}, "mean_interband_ε2_from_800_to_2500_nm": 36}, "structure": {"cell": {"a": 3.998, "c": 11.572}, "sites": [["Y", "1a", 0, 0, 0], ["Pd", "1c", 0.5, 0.5, 0], ["Pd", "2e", 0, 0.5, 0.5], ["Pd", "2h", 0.5, 0.5, 0.3402], ["Pd", "4i", 0, 0.5, 0.1837], ["Al", "2g", 0, 0, 0.342]], "relaxed_in": "r²SCAN", "starting_structure": "a calculated one from the Alexandria database"}, "ground_state": {"method": "r²SCAN", "program": "dft", "energy_above_hull_meV_per_atom": 42, "magnetic_order": "none"}, "notes_on_the_results": {"notes": ["The free electrons' plasma energy is 3.85 eV (4.2 across c and 3.2 along c). The plasmon is given for light polarised across c, where the crystal conducts best. That polarisation's ε₁ first rises through zero at 1.20 eV, but with an ε₂ of 20 that is too damped to count as a plasmon. That polarisation has no plasmon up to 24 eV.", "For light polarised across c, the ε₂ of the transitions between bands is already over 1 at 0.3 eV, the lowest energy that is looked at, so no onset is given.", "The absorption of a small sphere of it in water has no strong, clear peak between 0.5 and 5 eV, but rises to 72 μm² per μm³ by 5 eV. The sphere's plasmon needs ε₁ near −3.5 and a small ε₂.", "From 6.87 eV to 7.49 eV, ε₁ is negative for one polarisation and positive for another, and that is the widest of several such stretches. But to count as hyperbolic it has to be larger in size than ε₂ in both, and no such range is 0.05 eV wide. Within that stretch it comes nearest at 7.36 eV, where ε is −0.45 + 3.6i across c and 0.42 + 4.3i along c."]}, "run_times": {"this_property": ["r²SCAN single point with independent-particle optics (12 atoms, 324 k-points, 162-point k-mesh for the optics, 198 bands, k·p interpolation between the k-points): 4.9 min on 4 vCPUs (Intel Xeon)."]}}